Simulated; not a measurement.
{"formula": "HfTe3", "space_group": "P2_1/m", "property": "Raman spectrum", "method": {"name": "harmonic modes at Γ, from force constants by displacements in r²SCAN+rVV10", "program": "The DFT code, with our own scripts for the modes and their symmetries", "known_error": "In our tests on 8 metals, half of 23 measured Raman lines were met within 2.1%, but three were 13 to 15% off."}, "notes": ["Only a few kinds of bond are examined in naming a mode's motion, so it may also stretch others.", "The lines' areas aren't calculated.", "The k-points can move a metal's low modes far: in our tests a denser mesh raised one by half in one metal, and made a large imaginary one real in another.", "The values leave out spin–orbit coupling."], "caution": "Some of these results are doubtful; see the notes after them.", "structure": {"cell": {"a": 5.891, "b": 3.918, "c": 10.19, "beta": 98.04}, "sites": [["Hf", "2e", 0.2103, 0.25, 0.3334], ["Te", "2e", 0.0718, 0.25, 0.8291], ["Te", "2e", 0.5927, 0.25, 0.8346], ["Te", "2e", 0.7367, 0.25, 0.4487]], "relaxed_in": "r²SCAN+rVV10", "starting_structure": "a calculated one from the Materials Project"}, "values": {"lines_allowed_by_symmetry": 12, "strongest_line_cm-1": null, "strongest_line_percent_of_area": null, "strongest_line_efficiency_1e-9_per_cm_per_sr": null, "total_efficiency_1e-9_per_cm_per_sr": null, "lines": [{"frequency_cm-1": 36, "symmetry": "Ag", "kinetic_energy_and_motion": "Te 82%, Hf 18%"}, {"frequency_cm-1": 53, "symmetry": "Ag", "kinetic_energy_and_motion": "Te 72%, Hf 28%"}, {"frequency_cm-1": 55, "symmetry": "Bg", "kinetic_energy_and_motion": "Te 67%, Hf 33%"}, {"frequency_cm-1": 67, "symmetry": "Bg", "kinetic_energy_and_motion": "Te 100%"}, {"frequency_cm-1": 77, "symmetry": "Ag", "kinetic_energy_and_motion": "Te 58%, Hf 42%"}, {"frequency_cm-1": 101, "symmetry": "Bg", "kinetic_energy_and_motion": "Te 98%"}, {"frequency_cm-1": 104, "symmetry": "Ag", "kinetic_energy_and_motion": "Te 87%"}, {"frequency_cm-1": 125, "symmetry": "Ag", "kinetic_energy_and_motion": "Te 95%"}, {"frequency_cm-1": 131, "symmetry": "Bg", "kinetic_energy_and_motion": "Hf 64%, Te 36%; stretches Hf–Te"}, {"frequency_cm-1": 137, "symmetry": "Ag", "kinetic_energy_and_motion": "Te 53%, Hf 47%; stretches Hf–Te"}, {"frequency_cm-1": 144, "symmetry": "Ag", "kinetic_energy_and_motion": "Te 86%"}, {"frequency_cm-1": 179, "symmetry": "Ag", "kinetic_energy_and_motion": "Te 67%, Hf 33%; stretches Hf–Te and Te–Te"}], "optical_modes_by_where_symmetry_allows_them": {"Raman": "8Ag + 4Bg", "infrared": "3Au + 6Bu"}}, "ground_state": {"method": "r²SCAN+rVV10", "program": "dft", "energy_above_hull_meV_per_atom": 13, "magnetic_order": "none"}, "notes_on_the_results": {"notes": ["In r²SCAN+rVV10 the crystal has no gap, so any laser would be in resonance.", "A separate calculation of its harmonic spectrum, by frozen waves, found no imaginary mode at its own wavevectors."]}, "run_times": {"this_property": ["r²SCAN+rVV10 finite-difference Γ-point phonons with their ground state (8 atoms, 392 k-points): 9.0 min on 16 vCPUs (AMD EPYC)."]}}